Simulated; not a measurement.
{"series": "Core levels after a step on α-cristobalite SiO₂(101) with 4.9 single silanols per nm²: AlL₃ binds at O–H and loses L as HL", "what_changes": "the ligand L", "about": "These values are gathered from the members' own records, and the series may have further members that aren't given here. A pair of members is compared in the methods that have both. The methods disagree on it if two put it in opposite orders, each by more than any stated margin, and it's otherwise too close to tell if one is within that margin. Signs are counted likewise. A percentage is null where the mean size is within the margin. Agreement between methods doesn't show that they're right.", "quantities": [{"quantity": "Al 2p3/2 binding energy from the clean face's vacuum level, in eV", "methods_and_checks": ["Plane-wave PAW DFT in VASP 6.6.1, as the difference of total energies with and without a core hole, corrected on a surface for the hole's periodic images. Each functional takes the same structure, which r²SCAN+rVV10 in our DFT code relaxed, mostly from a learned potential's proposal. Each element's binding energies are tied to one measured line, so the functionals' agreement on their size shows little, and it's their changes between members that test them. The runs have a frozen core, and on our test molecules r²SCAN's 2p shifts of Al, Si, P and S were on average 6 to 7% larger than all-electron PySCF's, by up to 0.6 eV, and some metals' were off by as large a share or more. A small shift whose initial- and final-state parts nearly cancel can be off by a larger one. A member with unlike atoms of an element gives the sort that its note names. Unless the quantity names an element, that atom can be of another element from one member to the next, as the one that binds comes first. Outside metals each face has its own zero, its vacuum level, so a change of binding energy between faces includes that of their potentials, and spectra wouldn't show it as it stands. Members can differ in their site and coverage, and their own records have the known errors."], "members": [{"member": "Cl (monomer)", "note": "2p3/2 of Al in AlCl2, bonded to 2 Cl, and to 2 O of the surface; its sort is unchecked against measurements", "r²SCAN": 81.02, "HSE06": 81.0, "PBEsol": 80.77}, {"member": "Et (monomer)", "note": "2p3/2 of Al in C4H10Al, bonded to 2 C, and to 2 O of the surface; its sort is unchecked against measurements", "r²SCAN": 78.65, "HSE06": 78.62, "PBEsol": 78.53}], "agreement": {"margin": 0.1, "all methods": {"on_each_member's_sign": {"agree": 2, "disagree": 0}, "on_each_pair's_order": {"agree": 1, "disagree": 0}}, "HSE06 against r²SCAN": {"on_each_member's_sign": {"agree": 2, "disagree": 0}, "on_each_pair's_order": {"agree": 1, "disagree": 0}, "mean_difference": -0.025, "mean_absolute_difference_as_percent_of_the_mean_size": 0.0, "mean_absolute_difference_in_changes_between_members_as_percent_of_their_mean_size": 0.4}, "PBEsol against r²SCAN": {"on_each_member's_sign": {"agree": 2, "disagree": 0}, "on_each_pair's_order": {"agree": 1, "disagree": 0}, "mean_difference": -0.185, "mean_absolute_difference_as_percent_of_the_mean_size": 0.2, "mean_absolute_difference_in_changes_between_members_as_percent_of_their_mean_size": 5.5}}}, {"quantity": "shift from the substrate's own line, of a surface atom that the species has changed, in eV", "methods_and_checks": ["Plane-wave PAW DFT in VASP 6.6.1, as the difference of total energies with and without a core hole, corrected on a surface for the hole's periodic images. Each functional takes the same structure, which r²SCAN+rVV10 in our DFT code relaxed, mostly from a learned potential's proposal. Each element's binding energies are tied to one measured line, so the functionals' agreement on their size shows little, and it's their changes between members that test them. The runs have a frozen core, and on our test molecules r²SCAN's 2p shifts of Al, Si, P and S were on average 6 to 7% larger than all-electron PySCF's, by up to 0.6 eV, and some metals' were off by as large a share or more. A small shift whose initial- and final-state parts nearly cancel can be off by a larger one. A member with unlike atoms of an element gives the sort that its note names. Unless the quantity names an element, that atom can be of another element from one member to the next, as the one that binds comes first. Outside metals each face has its own zero, its vacuum level, so a change of binding energy between faces includes that of their potentials, and spectra wouldn't show it as it stands. Members can differ in their site and coverage, and their own records have the known errors."], "members": [{"member": "Cl (monomer)", "note": "1s of surface O bonded to Si, and to Al of the species; its sort is unchecked against measurements", "r²SCAN": -0.85, "HSE06": -0.87, "PBEsol": -0.81}, {"member": "Et (monomer)", "note": "1s of surface O bonded to Si, and to Al of the species; its sort is unchecked against measurements", "r²SCAN": -1.47, "HSE06": -1.51, "PBEsol": -1.43}], "agreement": {"margin": 0.1, "all methods": {"on_each_member's_sign": {"agree": 2, "disagree": 0}, "on_each_pair's_order": {"agree": 1, "disagree": 0}}, "HSE06 against r²SCAN": {"on_each_member's_sign": {"agree": 2, "disagree": 0}, "on_each_pair's_order": {"agree": 1, "disagree": 0}, "mean_difference": -0.03, "mean_absolute_difference_as_percent_of_the_mean_size": 2.6, "mean_absolute_difference_in_changes_between_members_as_percent_of_their_mean_size": 3.2}, "PBEsol against r²SCAN": {"on_each_member's_sign": {"agree": 2, "disagree": 0}, "on_each_pair's_order": {"agree": 1, "disagree": 0}, "mean_difference": 0.04, "mean_absolute_difference_as_percent_of_the_mean_size": 3.4, "mean_absolute_difference_in_changes_between_members_as_percent_of_their_mean_size": 0.0}}}]}